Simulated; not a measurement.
{"formula": "NaAgIn2S4", "space_group": "I-4", "property": "band gap", "method": {"name": "HSE06, without phonons or spin–orbit coupling, but for the values that name the coupling", "program": "dft", "known_error": "In our tests on 80 compounds of Cu or Ag, HSE06 missed the measured gap by 0.35 eV on average, and was usually too narrow."}, "values": {"band_gap_eV": 2.22, "gap_type": "direct", "valence_top_at": "Γ", "conduction_bottom_at": "Γ", "least_direct_gap_eV": 2.22, "band_gap_with_spin_orbit_eV": 2.22}, "structure": {"cell": {"a": 6.087, "c": 10.891}, "sites": [["Na", "2a", 0, 0, 0], ["Ag", "2c", 0, 0.5, 0.25], ["In", "2b", 0, 0, 0.5], ["In", "2d", 0, 0.5, 0.75], ["S", "8g", 0.2277, 0.2416, 0.6294]], "relaxed_in": "r²SCAN+rVV10", "starting_structure": "a calculated one from the Open Quantum Materials Database"}, "ground_state": {"method": "r²SCAN+rVV10", "program": "dft", "energy_above_hull_meV_per_atom": 45, "band_gap_eV": 1.55, "magnetic_order": "none"}, "notes_on_the_results": {"notes": ["Spin–orbit coupling doesn't change the gap in r²SCAN on this structure, and so is taken not to change HSE06's."]}, "run_times": {"this_property": ["HSE06 single point with band energies (8 atoms, 4×4×4 k-mesh, bands at 1 k-point): 17 s on 16 vCPUs (Intel Xeon).", "r²SCAN single point, 2 runs (8 atoms): 9 s (4×4×4 k-mesh) and 15 s (200 k-points) on 4 vCPUs (Intel Xeon).", "r²SCAN single point with band energies, 2 runs (8 atoms, 4×4×4 k-mesh): 8 s (bands at 3 k-points) and 32 s (bands at 62 k-points) on 4 vCPUs (Intel Xeon).", "r²SCAN+SOC single point with band energies (8 atoms, 4×4×4 k-mesh, with a search for the band edges over many further k-points): 31 s on 16 vCPUs (Intel Xeon).", "Together these used 17 vCPU-minutes.", "Of these, the runs added for a study of the band edges with spin–orbit coupling (methods run: r²SCAN, r²SCAN+SOC) used 13 vCPU-minutes.", "A calculation may also rest on runs that weren't added for it."]}}